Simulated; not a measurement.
{"formula": "PtSO4", "space_group": "I222", "property": "relaxed structure and formation energy", "method": {"name": "r²SCAN+rVV10", "program": "dft", "known_error": "On layered crystals in our tests, it missed measured formation enthalpies by 0.08 eV per atom and volumes by 1.9% on average. Its competing phases and elements may have used any of our builds. Put on one zero, their energies agreed within 0.13 meV per atom in nine of ten, but about one magnetic run in fifty ended in another state."}, "notes": ["A learned potential took the relaxation's first steps, and DFT finished it. No distortion of lower symmetry was looked for, except any that an order of spins or orbitals brings, so the crystal may be unstable against one.", "The values with spin–orbit coupling rest on a further run, with no atom moved. All the others leave it out.", "The hull is built from a list of measured and predicted phases of these elements, in the same method. Most of those were relaxed by a learned potential and then loosely by DFT, which in a few left the potential's cell as it was.", "In our tests the cohesive energies of 22 transition metals missed by 0.4 eV per atom on average, and a compound carries its elements' errors in proportion.", "A label such as S1 counts that element's sites, in the structure's order.", "The formation energy is relative to fcc Pt, orthorhombic S₈ and O₂ molecules.", "In our tests on compounds of Rh, Ir, Pd, Pt or Au with oxygen or a halogen, the gap in r²SCAN+rVV10 was typically 30 to 50% narrower than HSE06's, which may itself be too wide.", "With spin–orbit coupling a gap in r²SCAN+rVV10 is usually too narrow, so it needn't be nearer the real one than the gap without."], "values": {"formation_energy_eV_per_atom": -0.897, "energy_above_hull_meV_per_atom": 111, "cohesive_energy_eV_per_atom": 4.33, "band_gap_eV": 2.05, "gap_is_direct": false, "least_direct_gap_eV": 2.32, "density_g_per_cm3": 6.06, "volume_Å3_per_atom": 13.3, "magnetic_order": "none", "formation_energy_with_spin_orbit_eV_per_atom": -0.892, "band_gap_with_spin_orbit_eV": 1.92, "least_direct_gap_with_spin_orbit_eV": 2.06, "dimensions_of_bonding": 2, "is_polar": false, "nearest_neighbours_Å": {"S–O": 1.49, "Pt–O": 2.04}, "neighbours": {"Pt": "4 O at 2.04 Å [PtO₄ square, angles 69 to 100°]", "S1": "4 O at 1.50 Å", "S2": "4 O at 1.49 Å", "O1": "1 S at 1.50 Å and 1 Pt at 2.04 Å (S–O–Pt 94°)", "O2": "1 S at 1.49 Å and 1 Pt at 2.04 Å (S–O–Pt 115°)"}, "shortest_distances_of_other_pairs_Å": {"Pt–Pt": 3.97}, "lowest_mixture_of_other_formulas": [{"formula": "Pt(SO4)2", "space_group": "C2/m", "share_of_atoms": 0.917, "formation_energy_eV_per_atom": -1.068, "structure_is_from": "OQMD"}, {"formula": "Pt", "share_of_atoms": 0.083}], "energy_above_that_mixture_meV_per_atom": 82}, "structure": {"cell": {"a": 3.967, "b": 8.239, "c": 9.764}, "sites": [["Pt", "4i", 0, 0, 0.2691], ["S", "2a", 0, 0, 0], ["S", "2d", 0, 0.5, 0], ["O", "8k", 0.2116, 0.0975, 0.9031], ["O", "8k", 0.2125, 0.3893, 0.0849]], "relaxed_in": "r²SCAN+rVV10", "before_relaxation": {"source": "a calculated one from the Open Quantum Materials Database", "space_group": "I222", "cell": {"a": 3.968, "b": 8.419, "c": 9.785}, "sites": [["Pt", "4i", 0, 0, 0.2695], ["S", "2a", 0, 0, 0], ["S", "2d", 0, 0.5, 0], ["O", "8k", 0.2125, 0.0969, 0.9031], ["O", "8k", 0.2124, 0.3896, 0.0846]]}}, "notes_on_the_results": {"notes": ["Through its 4 O, Pt shares an edge with 1 S, and corners with 2 S. Through its 4 O, S1 shares edges with 2 Pt. Through its 4 O, S2 shares corners with 4 Pt.", "The strongest bonds, judged by their lengths, form layers, and the shortest contact between those is O–O at 2.94 Å.", "The crystal lies 111 meV per atom above another structure of this formula, one from OQMD in space group P4_2/m. That structure has a formation energy of −1.008 eV per atom and 13.1 Å³ per atom, and is listed with 12 atoms in its primitive cell. On its own mesh of k-points, that structure's gap is 2.7 eV in r²SCAN+rVV10.", "No moments survive from a start with parallel spins.", "The band gap is indirect, from the zone-boundary point k = (0.5, 0.5, 0) to Γ. The least direct gap lies at Γ. Here k is in the reciprocal axes of the conventional cell."]}, "run_times": {"relaxation_and_ground_state": ["The learned potential PET-MAD, first guess at the structure, which DFT may not use (12 atoms): 19 s on 4 vCPUs (Intel Xeon).", "r²SCAN+rVV10 single point, 2 runs (12 atoms): 7 s (45 k-points) and 30 s (72 k-points, spin-polarised) on 4 vCPUs (Intel Xeon).", "r²SCAN+rVV10 relaxation, 2 runs (12 atoms): 11 s (288 k-points, 2 steps) and 13 s (72 k-points, 8 steps) on 16 vCPUs (Intel Xeon).", "r²SCAN+rVV10 relaxation (12 atoms, 72 k-points, 2 steps): 8 s on 4 vCPUs (Intel Xeon).", "r²SCAN+rVV10 single point with band energies (12 atoms, 72 k-points, bands at 101 k-points): 8 s on 16 vCPUs (Intel Xeon).", "r²SCAN+rVV10 single point with band energies (12 atoms, 72 k-points, bands at 43 k-points): 15 s on 4 vCPUs (Intel Xeon).", "r²SCAN+rVV10+SOC single point with band energies, 2 runs (12 atoms, 45 k-points): 10 s (bands at 11 k-points) and 15 s (with a search for the band edges over many further k-points) on 16 vCPUs (Intel Xeon).", "Together these used 20 vCPU-minutes."]}}